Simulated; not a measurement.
{"formula": "Fe3Pd12Ag", "space_group": "P4/mmm", "property": "orbital make-up of the electronic states", "method": {"name": "r²SCAN, with Löwdin's projections of the states", "program": "our DFT code", "known_error": "In our tests on 61 crystals, our DFT code and VASP agreed within 0.05 eV on a centre and 1 point on a share nine times in ten, but another choice of orbitals often changes a share by 10 to 60% of itself, and typically moves a centre by 0.1 eV, or by 0.3 for an early metal's d and 0.7 for a metal's p."}, "notes": ["Our DFT code projects the states on free atoms' orbitals, made orthogonal by Löwdin's method, and our own script averages over energy, so counts and shares are approximate.", "A shell's centre is the mean energy of the middle 80% of its filled states, over all its element's atoms, and its marks are the means around their 10% and 90% points. Its count includes its share of the bonds, so a formally empty shell has one too.", "Energies are from the Fermi level, and states are counted down to −12 eV. A shell may have gaps between its marks, so its centre is a mean and needn't be a level. Weight in a distant band can pull a mark far out, and the centre too.", "Densities of states are of both spins, and are converged to about 5%, except beside narrow peaks and in dips. Those at the Fermi level are averaged over about 0.1 eV, so beside a steep edge they take in its tail.", "The rest of the states lies in shells that aren't named, such as most elements' outer s, or in no orbital, as between the atoms. Most metals' empty p shells aren't projected on, so their neighbours' counts and shares take in part of that weight.", "The remaining notes are on the crystal's structure and ground state.", "r²SCAN puts the magnetic metals Cr, Fe and Co too low in energy beside many of their compounds, so one that has been made can seem unstable, most of all where that element is among its competing phases.", "r²SCAN can give a metal moments that are too large, or that the real one lacks, and can choose the wrong order."], "values": {"filled_shells": {"Fe 3d": {"electrons_per_atom": 6.3, "centre_eV": -4.06, "lower_mark_eV": -5.5, "upper_mark_eV": -1.3}, "Pd 4d": {"electrons_per_atom": 9.3, "centre_eV": -2.81, "lower_mark_eV": -5.0, "upper_mark_eV": -0.9}, "Ag 4d": {"electrons_per_atom": 9.8, "centre_eV": -4.34, "lower_mark_eV": -5.4, "upper_mark_eV": -2.0}}, "states_at_the_fermi_level_per_eV_per_atom": 0.68, "mean_states_per_eV_per_atom_in_ranges_from_the_fermi_level": {"−1.5 to 0 eV": 1.27, "−0.3 to 0 eV": 0.8, "0 to 0.3 eV": 0.54, "0 to 1.5 eV": 0.74}, "shares_at_the_fermi_level_percent": {"Pd 4d": 72, "Fe 3d": 11, "Ag 4d": 1, "the rest": 16}, "states_at_the_fermi_level_per_eV_per_atom_of_its_element": {"Fe 3d": 0.41, "Pd 4d": 0.65, "Ag 4d": 0.11}}, "structure": {"cell": {"a": 3.885, "c": 15.534}, "sites": [["Fe", "1a", 0, 0, 0], ["Fe", "2g", 0, 0, 0.2494], ["Pd", "1c", 0.5, 0.5, 0], ["Pd", "1d", 0.5, 0.5, 0.5], ["Pd", "2h", 0.5, 0.5, 0.2453], ["Pd", "4i", 0, 0.5, 0.1228], ["Pd", "4i", 0, 0.5, 0.3671], ["Ag", "1b", 0, 0, 0.5]], "relaxed_in": "r²SCAN", "starting_structure": "a calculated one from the Alexandria database"}, "ground_state": {"method": "r²SCAN", "program": "our DFT code", "energy_above_hull_meV_per_atom": 16, "magnetic_order": "ferromagnetic"}, "notes_on_the_results": {"notes": ["Within 1.5 eV of the Fermi level the density of states, per eV and atom and averaged over about 0.1 eV, is highest (2.21) at −1.40 eV. Within 1.5 eV of the Fermi level it is lowest (0.25) at the upper end of that range."]}, "run_times": {"this_property": ["Our DFT code, r²SCAN single point with density of states (16 atoms, 243 k-points, 1,445-point k-mesh for the density of states, spin-polarised): 2.7 min on 16 vCPUs (Intel Xeon)."]}}